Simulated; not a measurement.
{"formula": "MnPd4Au", "space_group": "C2/m", "property": "magnetic moments under pressure", "method": {"name": "r²SCAN, from cells of slightly less and more volume with the shape and atoms relaxed, at 0 K", "program": "dft", "known_error": "In our tests of r²SCAN on three strongly magnetic metals, the net moment's fall with pressure was within 12% of the measured one in two of them, but three times too small in YFe₂, and in 29 crystals whose d ln m/d ln V was 1 or more, another meta-GGA found no magnetic order in half, and typically differed by a factor of two in the rest."}, "notes": ["The values leave out spin–orbit coupling.", "The remaining notes are on the crystal's structure and ground state.", "r²SCAN can give a metal moments that are too large, or that the real one lacks, and can choose the wrong order."], "structure": {"cell": {"a": 4.822, "b": 8.38, "c": 4.815, "beta": 108.98}, "sites": [["Mn", "2a", 0, 0, 0], ["Pd", "4g", 0, 0.3326, 0], ["Pd", "4h", 0, 0.1653, 0.5], ["Au", "2d", 0, 0.5, 0.5]], "relaxed_in": "r²SCAN", "starting_structure": "a calculated one from the Alexandria database"}, "values": {"log_moment_slope_with_log_volume": 0.27, "hydrostatic_bulk_modulus_GPa": 164}, "ground_state": {"method": "r²SCAN", "program": "dft", "energy_above_hull_meV_per_atom": 8, "magnetic_order": "antiferromagnetic"}, "notes_on_the_results": {"notes": ["With 2% less and more volume (steps of 0.02 in ln V), and the shape and atoms relaxed, in the same magnetic order, the pressure changes by +3.46 and −3.11 GPa, which is a bulk modulus of 164 GPa. Each 1% of volume changes a by 0.32%, b by 0.34% and c by 0.33%, and the angles too.", "The integral of the spin density's size, which is 0.79 μB per atom, changes by −0.56% when squeezed and by +0.54% when stretched, so d ln m/d ln V is 0.27."]}, "run_times": {"this_property": ["r²SCAN relaxation in a fixed cell, 9 runs (12 atoms, 500 k-points, spin-polarised): from 24 s (2 steps) to 1.9 min (3 steps) on 16 vCPUs, summing to 8.7 min."]}}